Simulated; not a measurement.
{"formula": "RbTl3U2Se6", "space_group": "C2/m", "property": "electric field gradients and quadrupole couplings", "method": {"name": "r²SCAN+rVV10", "program": "dft", "known_error": "In our tests on 74 crystals, none a known magnet or with a U, 83 quadrupole couplings lay typically 10% from the measured ones, but small ones can be far off, and in four salts with nearly degenerate d orbitals Fe's Mössbauer splittings were mostly 1.6 to 3 times too large."}, "notes": ["The gradients are for atoms at rest. Vzz is the tensor's principal value of largest size. A coupling is the size of eQVzz/h, for the isotope's tabulated quadrupole moment Q (Stone, IAEA, INDC(NDS)-0833, 2021). A site's number counts its element's sites in the structure's order.", "Spin–orbit coupling is left out, which can move the gradients at and beside Tl and U. In our tests it moved some heavy elements' by next to nothing, and Bi's in Bi₂Se₃ by over half.", "We haven't compared a gradient at Tl1 and Tl2 with measurement, so the known error doesn't cover it.", "The gradients are those of the magnetic state, whose order, uneven filling of the orbitals or slight distortion can give a site a gradient or an asymmetry that the structure's symmetry forbids. Where it makes a site's atoms differ, the largest is given. An NQR line leaves out the hyperfine field of that order, which would split it.", "The remaining notes are on the crystal's structure and ground state.", "A partly filled 5f shell has several states in r²SCAN, and a calculation can end in one that is up to 0.1 eV per atom above the lowest, with another gap and another ranking of the magnetic orders.", "The ground state's moments on uranium are the spins alone, without the orbital moments that spin–orbit coupling brings. The real moments on uranium, and their order, may be quite different, or they may vanish.", "r²SCAN puts the filled 5f levels of uranium too high and the empty ones too low, so the real gap may be much wider than r²SCAN's.", "The ground state's band edges weren't searched for again with spin–orbit coupling, so its gap with that may be too wide. The ground state's two gaps alone don't show whether spin–orbit coupling has inverted the bands.", "With spin–orbit coupling a gap in r²SCAN+rVV10 is usually too narrow, unless the bands are inverted, so it needn't be nearer the real one than the gap without.", "r²SCAN+rVV10 can choose the wrong magnetic order, or give one to a crystal that really has none."], "caution": "Some of these results are doubtful; see the notes after them.", "structure": {"cell": {"a": 19.649, "b": 4.311, "c": 9.114, "beta": 102.77}, "sites": [["Rb", "2a", 0, 0, 0], ["Tl", "2c", 0, 0, 0.5], ["Tl", "4i", 0.3432, 0, 0.168], ["U", "4i", 0.3258, 0, 0.666], ["Se", "4i", 0.1765, 0, 0.5587], ["Se", "4i", 0.1833, 0, 0.1298], ["Se", "4i", 0.4642, 0, 0.7225]], "relaxed_in": "r²SCAN+rVV10", "starting_structure": "a calculated one from the Alexandria database"}, "values": {"sites": {"Rb": {"Vzz_1e21_V_per_m2": 5.68, "asymmetry": 0.87, "Vzz_axis": "at 80° to its shortest bond (to Se)", "isotope": "87Rb", "quadrupole_coupling_size_MHz": 18.3, "highest_NQR_line_MHz": 10.3}, "Tl1": {"Vzz_1e21_V_per_m2": 20.7, "asymmetry": 0.18}, "Tl2": {"Vzz_1e21_V_per_m2": -13.3, "asymmetry": 0.39}, "U": {"Vzz_1e21_V_per_m2": null}, "Se1": {"Vzz_1e21_V_per_m2": 2.72, "asymmetry": 0.89}, "Se2": {"Vzz_1e21_V_per_m2": -2.87, "asymmetry": 0.57}, "Se3": {"Vzz_1e21_V_per_m2": -5.08, "asymmetry": 0.77}}}, "ground_state": {"method": "r²SCAN+rVV10", "program": "dft", "energy_above_hull_meV_per_atom": 40, "magnetic_order": "antiferromagnetic"}, "notes_on_the_results": {"notes": ["In 10²¹ V/m², Vzz comes out as −6.51 (asymmetry 0.74) at U. That isn't given as a value, since the f shell may be partly filled, and this calculation can't be relied on for which of its orbitals are filled.", "Where the asymmetry is near 1, Vzz's sign and axis say little."]}, "run_times": {"this_property": ["r²SCAN+rVV10 single point with electric field gradients (24 atoms, 72 k-points, spin-polarised): 9.3 min on 16 vCPUs (Intel Xeon)."]}}